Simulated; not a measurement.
{"formula": "In5Ga2", "space_group": "P-1", "property": "relaxed structure and formation energy", "method": {"name": "r²SCAN", "program": "dft", "known_error": "On alloys and other crystals with few anions or none in our tests, it missed measured formation enthalpies by 0.05 eV per atom and volumes by 1.5% on average. Its competing phases and elements may have used any of our builds. Put on one zero, their energies agreed within 0.13 meV per atom in nine of ten, but about one magnetic run in fifty ended in another state."}, "notes": ["The hull is built from a list of measured and predicted phases of these elements, in the same method. Most of those were relaxed by a learned potential and then loosely by DFT, which in a few left the potential's cell as it was.", "The states at the Fermi level are averaged over about 0.1 eV.", "A label such as In1 counts that element's sites, in the structure's order.", "The formation energy is relative to tetragonal In and α-Ga."], "caution": "Some of these results are doubtful; see the notes after them.", "values": {"formation_energy_eV_per_atom": 0.046, "energy_above_hull_meV_per_atom": 60, "cohesive_energy_eV_per_atom": 2.48, "band_gap_eV": 0.0, "states_at_fermi_level_per_eV_per_atom": 0.38, "unenhanced_sommerfeld_coefficient_mJ_per_K2_per_mol_of_atoms": 0.9, "density_g_per_cm3": 6.75, "volume_Å3_per_atom": 25.06, "magnetic_order": "none", "dimensions_of_bonding": 3, "is_polar": false, "nearest_neighbours_Å": {"Ga–Ga": 2.6, "In–Ga": 2.87, "In–In": 3.15}, "neighbours": {"In1": "8 In (4 at 3.15, 2 at 3.18 and 2 at 3.21 Å)", "In2": "5 Ga at 2.87 to 3.04 Å and 7 In at 3.15 to 3.77 Å", "In3": "2 Ga at 2.87 and 2.88 Å and 8 In at 3.15 to 3.77 Å", "Ga": "1 Ga at 2.60 Å and 7 In at 2.87 to 3.04 Å"}, "lowest_mixture_of_other_formulas": [{"formula": "In", "space_group": "Cmce", "share_of_atoms": 0.714, "formation_energy_eV_per_atom": -0.019, "lies_below_the_elements_reference": true, "structure_is_by_analogy": true}, {"formula": "Ga", "share_of_atoms": 0.286}], "energy_above_that_mixture_meV_per_atom": 60}, "structure": {"cell": {"a": 4.151, "b": 5.458, "c": 8.71, "alpha": 94.45, "beta": 103.52, "gamma": 111.6}, "sites": [["In", "1a", 0, 0, 0], ["In", "2i", 0.2814, 0.1762, 0.3765], ["In", "2i", 0.3867, 0.6318, 0.1405], ["Ga", "2i", 0.0113, 0.3912, 0.6277]], "relaxed_in": "r²SCAN", "before_relaxation": {"source": "a calculated one from the Alexandria database", "space_group": "P-1", "cell": {"a": 4.852, "b": 5.062, "c": 8.316, "alpha": 96.3, "beta": 102.82, "gamma": 114.49}, "sites": [["In", "1a", 0, 0, 0], ["In", "2i", 0.2805, 0.1441, 0.4193], ["In", "2i", 0.4322, 0.7083, 0.1515], ["Ga", "2i", 0.1339, 0.5623, 0.7028]]}}, "notes_on_the_results": {"notes": ["DFT reaches this structure both by itself and after a learned potential has taken the relaxation's first steps. No distortion of lower symmetry was looked for, except any that an order of spins or orbitals brings, so the crystal may be unstable against one.", "The crystal's relaxation moved far from the starting structure.", "Another structure of this formula, one from Alexandria in space group P-1 too, lies 2 meV per atom above the crystal, which counts as a tie, and has nearly the same volume.", "No moments survive from a start with parallel spins."]}, "run_times": {"relaxation_and_ground_state": ["The learned potential PET-MAD, first guess at the structure, which DFT may not use (7 atoms): 12 s on 4 vCPUs (Intel Xeon).", "r²SCAN single point, 4 runs (7 atoms): from 13 s (216 k-points, light settings) to 19 s (75 k-points, spin-polarised) on 4 vCPUs (AMD EPYC), summing to 61 s.", "r²SCAN single point, 2 runs (7 atoms, spin-polarised, light settings): 9 s (210 k-points) and 10 s (216 k-points) on 16 vCPUs (AMD EPYC).", "r²SCAN relaxation, 8 runs (7 atoms): from 9 s (100 k-points, 6 steps) to 41 s (540 k-points, 11 steps) on 16 vCPUs (AMD EPYC), summing to 3.1 min.", "r²SCAN single point with band energies (7 atoms, 280 k-points, bands at 658 k-points): 16 s on 16 vCPUs (AMD EPYC).", "Together these used 64 vCPU-minutes."]}}